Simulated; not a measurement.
{"formula": "Cs2SrP2O6", "space_group": "R-3m", "property": "electric field gradients and quadrupole couplings", "method": {"name": "r²SCAN", "program": "dft", "known_error": "In our tests on 74 crystals, 83 quadrupole couplings of various elements lay typically 10% from the measured ones, and within 25% four times in five, though small ones can be far off."}, "notes": ["The gradients are for atoms at rest. Vzz is the tensor's principal value of largest size. A coupling is the size of eQVzz/h, for the isotope's tabulated quadrupole moment Q (Stone, IAEA, INDC(NDS)-0833, 2021).", "The remaining notes are on the crystal's structure and ground state.", "The gap in r²SCAN is typically 20 to 30% too narrow, by our tests."], "values": {"sites": {"Cs": {"Vzz_1e21_V_per_m2": 8.53, "asymmetry": 0.0, "isotope": "133Cs", "quadrupole_coupling_size_MHz": 0.708, "highest_NQR_line_MHz": 0.152}, "Sr": {"Vzz_1e21_V_per_m2": 3.83, "asymmetry": 0.0, "isotope": "87Sr", "quadrupole_coupling_size_MHz": 28.2, "highest_NQR_line_MHz": 4.7}, "P": {"Vzz_1e21_V_per_m2": -0.69, "asymmetry": 0.0}, "O": {"Vzz_1e21_V_per_m2": 7.67, "asymmetry": 0.27, "Vzz_axis": "towards a neighbouring P", "isotope": "17O", "quadrupole_coupling_size_MHz": 4.75, "highest_NQR_line_MHz": 1.41}}}, "structure": {"cell": {"a": 6.184, "c": 17.592}, "sites": [["Cs", "6c", 0, 0, 0.2292], ["Sr", "3a", 0, 0, 0], ["P", "6c", 0, 0, 0.4373], ["O", "18h", 0.1375, 0.8625, 0.5877]], "relaxed_in": "r²SCAN", "starting_structure": "a calculated one from the Alexandria database"}, "ground_state": {"method": "r²SCAN", "program": "dft", "energy_above_hull_meV_per_atom": 0, "magnetic_order": "none"}, "notes_on_the_results": {"notes": ["By Löwdin's projections, O's p orbital along the axis of Vzz holds 1.55 electrons, and the two across it 1.75 each on average. These counts move charge from anions to cations, so they compare only between sites with like neighbours, and to about 0.03 electron. In our tests such counts followed large changes of a gradient, but not always those of about 10%."]}, "run_times": {"this_property": ["r²SCAN single point with electric field gradients (11 atoms, 6×6×6 k-mesh): 12 s on 4 vCPUs (Intel Xeon).", "r²SCAN single point (11 atoms, 6×6×6 k-mesh): 16 s on 4 vCPUs (Intel Xeon).", "Together these used 1.9 vCPU-minutes."]}}